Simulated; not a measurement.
{"formula": "Ti5Rh4Pt", "space_group": "P4/mmm", "property": "plasma frequency and Fermi velocity", "method": {"name": "r²SCAN", "program": "The DFT code and BoltzTraP2 26.3.1", "known_error": "In our tests on 28 metals, its plasma frequencies missed the measured ones by 13% in the median and were mostly too high, most of all in the magnets Fe and FeSn, at 1.7 and 2.6 times the measured."}, "notes": ["BoltzTraP2 interpolated the bands from 1328 irreducible k-points. The sums over the Fermi surface are at 300 K, without spin–orbit coupling. The plasma frequency is Drude's, unscreened. All electrons are taken to have one mean free path λ, which isn't calculated. Correlations that make electrons heavier are left out.", "These are the figures of the magnetic order that is given, and can change much with that order.", "The remaining notes are on the crystal's structure and ground state.", "r²SCAN can give a metal moments that are too large, or that the real one lacks, and can choose the wrong order."], "caution": "The crystal's structure or ground state is in some doubt; see the notes after the results.", "values": {"plasma_frequency_eV": 3.62, "rms_fermi_velocity_1e5_m_per_s": 3.06, "resistivity_times_mean_free_path_1e-16_ohm_m2": 13.2, "lowest_plasma_frequency_eV": 3.17, "highest_plasma_frequency_eV": 3.83, "resistivity_times_mean_free_path_along_best_axis_1e-16_ohm_m2": 11.5, "resistivity_times_mean_free_path_along_worst_axis_1e-16_ohm_m2": 18.8}, "structure": {"cell": {"a": 2.919, "c": 17.508}, "sites": [["Ti", "1a", 0, 0, 0], ["Ti", "2g", 0, 0, 0.1966], ["Ti", "2g", 0, 0, 0.3928], ["Rh", "2h", 0.5, 0.5, 0.1035], ["Rh", "2h", 0.5, 0.5, 0.2897], ["Pt", "1d", 0.5, 0.5, 0.5]], "relaxed_in": "r²SCAN", "starting_structure": "a calculated one from the Alexandria database"}, "ground_state": {"method": "r²SCAN", "program": "dft", "energy_above_hull_meV_per_atom": 30, "magnetic_order": "antiferromagnetic", "kind_of_order_is_decided_in_this_method": false}, "notes_on_the_results": {"notes": ["The plasma frequency is 3.83 eV in the ab plane and 3.17 along c, with a root mean square of 3.62. On their own k-mesh, these sums have 0.80 states per eV and atom at the Fermi level.", "The resistivity times λ is 11.5 × 10⁻¹⁶ Ω m² in the ab plane and 18.8 along c, with a harmonic mean of 13.2.", "The remaining notes are on the crystal's structure and ground state.", "The magnetic order is undecided, since the lowest states are too close to rank with confidence."]}, "run_times": {"this_property": ["r²SCAN single point with band energies, 18 runs (20 atoms, 288 k-points, spin-polarised): from 34 s (bands at 42 k-points) to 88 s (bands at 266 k-points) on 16 vCPUs (AMD EPYC), summing to 22 min.", "BoltzTraP2, band interpolation and Boltzmann transport, 5 runs (20 atoms): from 6 s (50 bands, 42 irreducible k-points) to 32 s (52 bands, 1,328 irreducible k-points) on 4 vCPUs (AMD EPYC), summing to 69 s.", "Together these used 5.8 vCPU-hours."]}}